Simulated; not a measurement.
{"formula": "K4PbO4", "space_group": "P-1", "property": "orbital make-up of the electronic states", "method": {"name": "r²SCAN, with Löwdin's projections of the states", "program": "our DFT code", "known_error": "In our tests on 61 crystals, our DFT code and VASP agreed within 0.05 eV on a centre and 1 point on a share nine times in ten, but another choice of orbitals often changes a share by 10 to 60% of itself, and typically moves a centre by 0.1 eV, or by 0.3 for an early metal's d and 0.7 for a metal's p."}, "notes": ["Our DFT code projects the states on free atoms' orbitals, made orthogonal by Löwdin's method, and our own script averages over energy, so counts and shares are approximate.", "A shell's centre is the mean energy of the middle 80% of its filled states, over all its element's atoms, and its marks are the means around their 10% and 90% points. Its count includes its share of the bonds, so a formally empty shell has one too.", "What a shell has below the lowest energy that is counted, as in the 2s bands of N, O and F, is left out, so its count can be short.", "Energies are from the valence-band top, and states are counted down to −12 eV, or −17 for K 3p and Pb 6s. A shell may have gaps between its marks, so its centre is a mean and needn't be a level. Weight in a distant band can pull a mark far out, and the centre too.", "The shares of the highest filled and the lowest empty state are means over any states that are degenerate with them. Those within 0.3 eV can differ, since a flatter band nearby can outweigh that state.", "These states are calculated without spin–orbit coupling, which would split Pb 6p.", "The remaining notes are on the crystal's structure and ground state.", "The gap in r²SCAN is typically 20 to 30% too narrow, by our tests."], "caution": "Some of these results are doubtful; see the notes after them.", "values": {"filled_shells": {"K 3p": {"electrons_per_atom": 6.0, "centre_eV": -12.02, "lower_mark_eV": -12.3, "upper_mark_eV": -11.8}, "Pb 6s": {"electrons_per_atom": 1.2, "centre_eV": -6.79, "lower_mark_eV": -16.5, "upper_mark_eV": -5.8}, "Pb 6p": {"electrons_per_atom": 1.1, "centre_eV": -1.79, "lower_mark_eV": -1.9, "upper_mark_eV": -1.7}, "O 2p": {"electrons_per_atom": 5.1, "centre_eV": -0.61, "lower_mark_eV": -2.3, "upper_mark_eV": -0.1}}, "shares_within_0.3_eV_of_the_valence_band_top_percent": {"O 2p": 96, "the rest": 4}, "shares_within_0.3_eV_of_the_conduction_band_bottom_percent": {"O 2p": 34, "Pb 6s": 11, "Pb 6p": 1, "the rest": 54}, "shares_of_the_highest_filled_state_percent": {"O 2p": 96, "the rest": 4}, "shares_of_the_lowest_empty_state_percent": {"O 2p": 30, "Pb 6s": 9, "Pb 6p": 1, "the rest": 60}}, "structure": {"cell": {"a": 6.586, "b": 6.578, "c": 9.886, "alpha": 71.59, "beta": 79.6, "gamma": 67.54}, "sites": [["K", "2i", 0.2282, 0.4565, 0.1109], ["K", "2i", 0.2446, 0.2593, 0.5224], ["K", "2i", 0.2537, 0.9126, 0.3249], ["K", "2i", 0.2728, 0.0136, 0.9379], ["Pb", "2i", 0.2824, 0.6529, 0.7449], ["O", "2i", 0.0256, 0.7978, 0.8825], ["O", "2i", 0.1321, 0.6587, 0.5762], ["O", "2i", 0.4766, 0.8581, 0.6941], ["O", "2i", 0.4779, 0.3312, 0.8609]], "relaxed_in": "r²SCAN", "starting_structure": "a measured one from the Crystallography Open Database"}, "ground_state": {"method": "r²SCAN", "program": "our DFT code", "energy_above_hull_meV_per_atom": 0, "magnetic_order": "none"}, "notes_on_the_results": {"notes": ["The highest energy at which K 3p holds most of the states is −11.71 eV, and the next band begins 5.85 eV above that.", "The rest of the states lies in shells that aren't named, such as most elements' outer s, or in no orbital, as between the atoms. At the conduction-band bottom it is so large that the named shells are a poor description. Most metals' empty p shells aren't projected on, so their neighbours' counts and shares take in part of that weight."]}, "run_times": {"this_property": ["Our DFT code, r²SCAN single point with density of states (18 atoms, 60 k-points, 540-point k-mesh for the density of states): 57 s on 16 vCPUs (AMD EPYC)."]}}